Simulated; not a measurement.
{"formula": "NaGdCoWO6", "space_group": "P2_1", "property": "refractive index and optical absorption", "method": {"name": "r²SCAN+U by independent particles, moved to HSE06's gap, without excitons, local fields, phonons or spin–orbit coupling", "program": "dft", "known_error": "We have no test on magnets, and in our tests on 54 other crystals with direct gaps over 1.2 eV, it missed the refractive index measured below the gap by 3% on average."}, "notes": ["In a magnet one shift for all transitions is crude, and those within an ion's own shell, which colour many such crystals, are missing. If p, d or f levels of W form a band edge, spin–orbit coupling mixes them, which can brighten a weak or forbidden transition, though not one that parity forbids, and can shrink the spread between polarisations. r²SCAN+U misplaces the f levels of Gd, so the transitions from or to them are unreliable.", "Spin–orbit coupling, which is left out, narrows the band gap by an estimated 0.07 eV, and may move the onsets by as much.", "The onsets share the error of HSE06's gap. In our tests on 44 magnetic insulators of 3d metals, HSE06 missed the measured gap, mostly an edge of absorption, by 0.7 eV on average, and was usually too wide.", "The remaining notes are on the crystal's structure and ground state.", "In our tests on oxides, the gap in r²SCAN with a U missed measured ones by 0.5 eV on average, and was about as often too wide as too narrow.", "r²SCAN+U can choose the wrong magnetic order, or give one to a crystal that really has none."], "structure": {"cell": {"a": 5.388, "b": 5.543, "c": 7.811, "beta": 90.28}, "sites": [["Na", "2a", 0.2457, 0, 0.0008], ["Gd", "2a", 0.2637, 0.0968, 0.5004], ["Co", "2a", 0.2501, 0.5419, 0.7519], ["W", "2a", 0.2409, 0.5374, 0.2334], ["O", "2a", 0.0479, 0.2195, 0.7802], ["O", "2a", 0.074, 0.2422, 0.2137], ["O", "2a", 0.1504, 0.5061, 0.4938], ["O", "2a", 0.3313, 0.5689, 0.011], ["O", "2a", 0.4412, 0.8125, 0.312], ["O", "2a", 0.4698, 0.8403, 0.6905]], "relaxed_in": "r²SCAN+U (U = 2.3 eV on Co and 3 eV on W)", "starting_structure": "a calculated one from the Open Quantum Materials Database"}, "values": {"refractive_index_at_long_wavelengths": 2.14, "electronic_permittivity": 4.59, "refractive_index_at_589_nm": 2.21, "refractive_index_at_589_nm_by_polarisation": {"nearly perpendicular to the ab plane": 2.17, "at 9° from a": 2.22, "along b": 2.24}, "birefringence_at_long_wavelengths": 0.059, "birefringence_at_589_nm": 0.073, "abbe_number": 22, "onset_of_direct_absorption_at_1_per_μm_eV": 3.88, "onset_above_band_gap_eV": 0.19, "onset_of_direct_absorption_at_10_per_μm_eV": 4.27, "direct_absorption_at_589_nm_per_μm": 0, "efficiency_of_an_ideal_solar_cell_0.5_μm_thick_by_direct_absorption_percent": 0.2}, "ground_state": {"method": "r²SCAN+U", "program": "dft", "energy_above_hull_meV_per_atom": 0, "magnetic_order": "antiferromagnetic"}, "notes_on_the_results": {"notes": ["Every transition is moved up by 0.81 eV, which makes the least direct gap 3.74 eV, as in HSE06. The band gap in HSE06 is 3.69 eV, and without phonons nothing is absorbed between the two.", "The transition across r²SCAN+U's least direct gap is forbidden or nearly so: its Kane energy 2|p|²/m is under 0.01 eV. The first transition at that point whose mean Kane energy is 1 eV or more lies 1.66 eV higher.", "Some polarisation reaches 1 per μm at 3.76 eV, and at 3.99 eV all of them do, a spread of 0.23 eV. The first polarisation lies along b and the last at 41° from c, 90° apart.", "Up to 11 eV, the mean ε₂, smoothed, has peaks of 5.9 at 5.9 eV and 5.0 at 9.7 eV."]}, "run_times": {"this_property": ["HSE06 single point with band energies (40 atoms, 16 k-points, bands at 1 k-point, spin-polarised): 1.8 min on 32 vCPUs (AMD EPYC).", "r²SCAN+U single point with independent-particle optics, 2 runs (40 atoms, 96 k-points, spin-polarised): 4.8 min (1 k-point for the optics, 147 empty bands) and 53 min (195 empty bands) on 16 vCPUs (AMD EPYC).", "Together these used 16 vCPU-hours."]}}